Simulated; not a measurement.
{"formula": "BiTeBr", "space_group": "P6_3mc", "property": "orbital make-up of the electronic states", "method": {"name": "r²SCAN+rVV10, with Löwdin's projections of the states", "program": "our DFT code", "known_error": "In our tests on 61 crystals, our DFT code and VASP agreed within 0.05 eV on a centre and 1 point on a share nine times in ten, but another choice of orbitals often changes a share by 10 to 60% of itself, and typically moves a centre by 0.1 eV, or by 0.3 for an early metal's d and 0.7 for a metal's p."}, "notes": ["Our DFT code projects the states on free atoms' orbitals, made orthogonal by Löwdin's method, and our own script averages over energy, so counts and shares are approximate.", "A shell's centre is the mean energy of the middle 80% of its filled states, over all its element's atoms, and its marks are the means around their 10% and 90% points. Its count includes its share of the bonds, so a formally empty shell has one too.", "Energies are from the valence-band top, and states are counted down to −17 eV. A shell may have gaps between its marks, so its centre is a mean and needn't be a level. Weight in a distant band can pull a mark far out, and the centre too.", "The shares of the highest filled and the lowest empty state are means over any states that are degenerate with them. Those within 0.3 eV can differ, since a flatter band nearby can outweigh that state.", "The rest of the states lies in shells that aren't named, such as most elements' outer s, or in no orbital, as between the atoms.", "These states are calculated without spin–orbit coupling, which would split Bi 6p, Br 4p and Te 5p, and could mix or swap the make-up of the band edges.", "The remaining notes are on the crystal's structure and ground state.", "The ground state's two gaps alone don't show whether spin–orbit coupling has inverted the bands.", "Without spin–orbit coupling, the gap in r²SCAN+rVV10 of a compound of Pb, Bi or Po can be far wider than the real one, as it is in PbTe and Bi₂Te₃.", "With spin–orbit coupling a gap in r²SCAN+rVV10 is usually too narrow, unless the bands are inverted, so it needn't be nearer the real one than the gap without."], "values": {"filled_shells": {"Bi 6s": {"electrons_per_atom": 2.0, "centre_eV": -10.33, "lower_mark_eV": -12.3, "upper_mark_eV": -4.2}, "Bi 6p": {"electrons_per_atom": 2.4, "centre_eV": null, "lower_mark_eV": null, "upper_mark_eV": -1.1}, "Te 5s": {"electrons_per_atom": 1.9, "centre_eV": -10.32, "lower_mark_eV": -12.1, "upper_mark_eV": -7.2}, "Te 5p": {"electrons_per_atom": 4.2, "centre_eV": -1.84, "lower_mark_eV": -4.6, "upper_mark_eV": -0.7}, "Br 4p": {"electrons_per_atom": 5.4, "centre_eV": -2.48, "lower_mark_eV": -3.9, "upper_mark_eV": -1.0}}, "shares_within_0.3_eV_of_the_valence_band_top_percent": {"Te 5p": 60, "Br 4p": 19, "Bi 6s": 9, "Bi 6p": 9, "Te 5s": 1, "the rest": 2}, "shares_within_0.3_eV_of_the_conduction_band_bottom_percent": {"Bi 6p": 68, "Te 5p": 10, "Te 5s": 9, "Br 4p": 4, "Bi 6s": 1, "the rest": 7}, "shares_of_the_highest_filled_state_percent": {"Te 5p": 65, "Br 4p": 18, "Bi 6s": 11, "Bi 6p": 4, "the rest": 2}, "shares_of_the_lowest_empty_state_percent": {"Bi 6p": 74, "Te 5s": 11, "Br 4p": 3, "Te 5p": 3, "the rest": 8}}, "structure": {"cell": {"a": 4.281, "c": 13.273}, "sites": [["Bi", "2b", "1/3", "2/3", 0], ["Te", "2b", "1/3", "2/3", 0.3691], ["Br", "2a", 0, 0, 0.141]], "relaxed_in": "r²SCAN+rVV10", "starting_structure": "a calculated one from the Alexandria database"}, "ground_state": {"method": "r²SCAN+rVV10", "program": "our DFT code", "energy_above_hull_meV_per_atom": 0, "magnetic_order": "none"}, "notes_on_the_results": {"notes": ["Part of Bi 6p lies far down, among the s bands, which pull its lower mark down to −9.2 eV, and can pull its centre too, which comes out at −3.37 eV, so neither is given as a value."]}, "run_times": {"this_property": ["Our DFT code, r²SCAN+rVV10 single point with density of states (6 atoms, 147 k-points, 1,125-point k-mesh for the density of states): 8 s on 16 vCPUs (AMD EPYC)."]}}